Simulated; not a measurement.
{"material": "P2₁3 RhSi(100) on Fm-3m TaC(100)", "family": "joints between two conductors", "design": {"substrate": "TaC", "film": "RhSi", "fit": 1}, "method": "One abrupt interface between two stoichiometric slabs in vacuum, at 0 K, with the film strained to the substrate. Indices are on the axes of each space group's standard setting. Each crystal was relaxed beforehand in r²SCAN+rVV10 in VASP. The learned potential PET-MAD ranked its faces and endings, and with D3 chose the arrangement, and but for magnetic metals and some other magnets set the film's thinning and inner displacements and each slab's far face, which DFT holds as they are. r²SCAN+rVV10 in our DFT code (PAW, 480 eV, dipole correction) relaxed up to 6 Å on each side of the interface, and the same atoms of each slab alone, for up to three pairs of endings. The values are those of the pair with the highest work of separation less the cost of its two cuts, which is the potential's less what the bare slabs gain in DFT.", "check_against_measurements": {"summary": "The works were compared with published values for 30 pairs. The 6 pairs of solid elements, whose values rest on estimated surface energies, were 0.27 J/m² off (root mean square), but the 24 of a metal on a carbide, nitride or boride, mostly measured as liquid drops and then raised by 28% (the median by which the solid metals' calculated surface energies exceed their liquids' measured surface tensions), were 1.3 J/m² too high on average, and their differences hardly beat predicting none (1.15 against 1.26 J/m²). The work functions of 41 faces, nearly all of elements, were 0.31 eV off, and 0.11 eV too low on average. Works between other compounds, and the distance, are unchecked. About a fifth of the library was added after this comparison: most of its magnets, ordered alloys and semimetals, every crystal of over 24 atoms, and those with Pr, Nd or a noble gas.", "properties": {"work of separation": {"bar": "missed, with an error in a change of 1.18 J/m², against a bar of 0.45 and 1.44 for predicting no change", "least_change_taken_as_resolved": "1.45 J/m²"}, "contact potential": {"bar": "missed, with an error in a change of 0.41 eV, against a bar of 0.30 and 0.82 for predicting no change", "least_change_taken_as_resolved": "0.45 eV"}}}, "warnings": ["Nothing tests how far the two crystals would react in time, or whether this interface could be grown. Other faces, endings or oxygen contents can give very different values."], "substrate": {"formula": "TaC", "space_group": "Fm-3m", "lattice_lengths_A": [4.455, 4.455, 4.455], "face": "(100)", "cells_in_the_ending": 1, "outer_planes_before_relaxing": "TaC, TaC at 2.2 Å", "on_the_relaxed_bare_face": "each element's outermost atom lies at a depth of 0.0 Å for C and 0.2 Å for Ta", "bare_work_function_eV": 3.59}, "film": {"formula": "RhSi", "space_group": "P2_13", "lattice_lengths_A": [4.678, 4.678, 4.678], "face": "(100)", "cells_in_the_ending": 1, "outer_planes_before_relaxing": "RhSi, RhSi at 0.9 Å, RhSi at 2.3 Å", "on_the_relaxed_bare_face": "each element's outermost atom lies at a depth of 0.0 Å for Rh and 0.1 Å for Si", "note": "The lattice lengths are the unstrained crystal's, and the bare levels the strained film's.", "bare_work_function_eV": 4.65}, "fit": "1 cell of RhSi(100) on 2 of TaC(100), with [001] along [001], in 19.8 Å² and 44 atoms; the film is strained by −4.8% and −4.8% in the plane and +8.0% along its normal", "values": {"work_of_separation_J_per_m2": 2.59, "shortest_distance_across_A": 2.09, "contact_potential_eV": 1.06}, "standard_errors": {}, "definitions": {"work_of_separation_J_per_m2": "The energy to part the interface into two relaxed slabs, with the film still strained.", "shortest_distance_across_A": "The shortest distance between an atom of the substrate and one of the film.", "contact_potential_eV": "The film's work function less the substrate's, on the bare faces that join."}, "search": ["the learned potential PET-MAD, with D3's dispersion, relaxed 32 placings, and has a work of separation of 2.95 J/m² for this one", "TaC ends, before relaxing and in one cell of its face, in TaC, TaC at 2.2 Å", "RhSi ends, before relaxing and in one cell of its face, in RhSi, RhSi at 0.9 Å, RhSi at 2.3 Å", "RhSi is chiral, and the search may have laid it in either hand"], "other_endings": [], "bonding": "shortest distance across 2.09 Å (Rh–C, the film's atom first); contacts within 1.17 times their covalent radii and 0.7 Å of both atoms' shortest: Rh–C 5.0 per nm² at 2.09 Å, Si–Ta 10.1 per nm² at 2.68–3.08 Å, Rh–Ta 10.1 per nm² at 2.77–3.30 Å", "structure": {"cell_A": [[3.15, 3.15, 0.0], [-3.15, 3.15, 0.0], [0.0, 0.0, 38.4]], "symbols": "Ta C Ta C Ta C Ta C Ta C Ta C Ta C Ta C Ta C Ta C Ta C Ta C Rh Si Si Rh Rh Si Si Rh Rh Si Si Rh Rh Si Si Rh Rh Si Si Rh", "substrate_atoms": 24, "positions_from_the_learned_potential_A": [[-1.57, 4.73, 7.31], [0.0, 3.15, 7.09], [-3.15, 3.15, 9.45], [-1.57, 4.73, 9.37], [1.58, 1.58, 11.62], [-0.0, 3.15, 11.62], [0.0, 0.0, 13.85], [-1.57, 4.73, 13.85], [-1.58, 4.72, 16.08], [-0.0, 6.29, 16.1], [3.11, 3.12, 18.24], [-1.59, 4.7, 18.41], [-1.57, 1.58, 7.31], [-3.15, 3.15, 7.09], [0.0, 3.15, 9.45], [-1.57, 1.58, 9.37], [1.58, 4.73, 11.62], [3.15, 3.15, 11.62], [-0.0, 3.14, 13.84], [1.57, 4.72, 13.82], [-1.56, 1.58, 16.0], [0.01, 3.16, 16.06], [0.03, 3.18, 18.16], [1.57, 4.73, 18.22], [-0.54, 5.67, 31.31], [0.45, 3.51, 31.3], [-2.06, 4.09, 30.61], [-1.12, 1.94, 30.33], [1.12, 2.78, 28.9], [0.13, 5.01, 28.87], [-0.47, 1.24, 28.02], [-1.38, 3.4, 27.84], [-0.53, 5.71, 26.44], [0.46, 3.46, 26.3], [-2.08, 4.08, 25.53], [-1.19, 1.92, 25.32], [1.14, 2.73, 23.96], [0.16, 4.99, 23.74], [-0.46, 1.24, 23.01], [-1.34, 3.39, 22.79], [-0.53, 5.76, 21.45], [0.42, 3.44, 21.19], [-2.02, 4.23, 20.37], [-1.22, 1.91, 20.27]], "relaxed_positions_A": [[-1.57, 4.73, 7.31], [0.0, 3.15, 7.09], [-3.15, 3.15, 9.45], [-1.57, 4.73, 9.37], [1.58, 1.58, 11.62], [0.0, 3.15, 11.62], [0.0, 0.0, 13.89], [-1.57, 4.73, 13.86], [-1.57, 4.73, 16.1], [0.01, 6.31, 16.12], [3.14, 3.14, 18.3], [-1.57, 4.73, 18.41], [-1.57, 1.58, 7.31], [-3.15, 3.15, 7.09], [0.0, 3.15, 9.45], [-1.57, 1.58, 9.37], [1.58, 4.73, 11.62], [3.15, 3.15, 11.62], [0.0, 3.15, 13.89], [1.58, 4.73, 13.85], [-1.57, 1.58, 16.06], [0.0, 3.15, 16.11], [0.03, 3.18, 18.24], [1.58, 4.73, 18.27], [-0.58, 5.62, 31.42], [0.4, 3.46, 31.42], [-2.11, 4.04, 30.72], [-1.17, 1.89, 30.45], [1.08, 2.73, 29.02], [0.08, 4.96, 28.98], [-0.52, 1.19, 28.14], [-1.43, 3.35, 27.95], [-0.58, 5.66, 26.56], [0.41, 3.41, 26.42], [-2.14, 4.04, 25.62], [-1.22, 1.87, 25.44], [1.07, 2.72, 24.04], [0.09, 4.98, 23.86], [-0.53, 1.21, 23.1], [-1.42, 3.37, 22.87], [-0.57, 5.72, 21.51], [0.38, 3.41, 21.29], [-2.08, 4.18, 20.51], [-1.24, 1.87, 20.32]], "largest_force_eV_per_A": 0.059}, "run_times": ["structure search with the learned potential PET-MAD and D3 (44 atoms): 98 s on 16 vCPUs (AMD EPYC).", "r²SCAN+rVV10 relaxation of a slab in our DFT code, 3 runs (20 to 44 atoms): 47 to 123 s each on 16 vCPUs (Intel Xeon).", "r²SCAN+rVV10 single point of a slab in our DFT code, 3 runs (20 to 44 atoms): 24 to 78 s each on 16 vCPUs (AMD EPYC, Intel Xeon)."]}